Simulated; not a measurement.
{"formula": "Cr2GaC", "space_group": "P6_3/mmc", "property": "the elastic constants, and the bulk, shear and Young's moduli", "method": {"name": "small strains, starting from the crystal as relaxed in r²SCAN", "program": "our DFT code", "run_in": "r²SCAN", "as_run": ["Our DFT code strained the relaxed crystal, in r²SCAN."], "in_general": "The cell is strained slightly along each independent direction, its atoms are relaxed, and the elastic constants are read from the stresses, in the ground state's own method and magnetic order. The moduli are Hill's means for a dense polycrystal at 0 K. They say how a perfect crystal gives at first, and nothing of when it yields or breaks. Our DFT code, VASP or ABINIT gives the forces and stresses, and our own scripts fit the constants to them. Outside our DFT code they also relax the atoms, and they correct VASP's stress for its cutoff."}, "notes": ["Our DFT code strained the relaxed crystal, in r²SCAN."], "structure": {"cell": {"a": 2.963, "c": 12.474}, "sites": [["Cr", "4f", "1/3", "2/3", 0.5834], ["Ga", "2c", "1/3", "2/3", 0.25], ["C", "2a", 0, 0, 0]], "relaxed_in": "r²SCAN", "starting_structure": "a calculated one from the Materials Project"}, "values": {"bulk_modulus_in_GPa": 143, "shear_modulus_in_GPa": 95, "Young's_modulus_in_GPa": 232}, "notes_on_the_results": {"notes": ["Elastic constants in GPa (atoms relaxed under strains of about 2%, x along a and y in the plane of a and b): C₁₁ = 262, C₁₂ = 92.0, C₁₃ = 73.6, C₃₃ = 283, C₄₄ = 100.", "A polycrystal, by Hill's mean: bulk modulus 143 GPa, shear modulus 94.5 GPa, Young's modulus 232 GPa, Poisson's ratio 0.23."]}, "run_times": {"this_calculation": ["Our DFT code, r²SCAN relaxation in a fixed cell for the elastic constants, 2 runs (8 atoms, 3,174 k-points, spin-polarised, 3 steps): 6.0 to 6.4 min each on 4 vCPUs (Intel Xeon 6975P-C).", "Our DFT code, r²SCAN relaxation in a fixed cell for the elastic constants, 3 runs (8 atoms, 3,174 k-points, spin-polarised): from 64 s (3 steps) to 6.2 min (4 steps) on 16 vCPUs (AMD EPYC), summing to 13 min.", "Together these used 4.3 vCPU-hours."]}}